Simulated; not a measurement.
{"fragment": "Ti(CH3CH(CH3)O)3", "formula": "TiC9H21O3", "face": "C54-TiSi₂(111)", "about": "Part of a network of reactions for the thermal atomic layer deposition of TiSi2 on itself. The slab was cut from the crystal at rev-vdW-DF2's lattice (a = 4.805, b = 8.267, c = 8.541 Å), and is 6.9 Å thick, with its lowest 42% of atoms held and Si outermost. In rev-vdW-DF2 it had the lowest surface energy of 26 endings of 9 low-index faces that aren't polar, each in its smallest cell, at chemical potentials midway between those of the film's equilibria with its two neighbouring solids. In rev-vdW-DF2's tests of this slab with Cl, CO and an adatom, a finer k-mesh than the energies' moved an energy of adsorption by up to 0.01 eV (1.1%), a wider cell (where the site was the same) by 0.006 eV (0.5%), and more held layers by 0.04 eV (3.5%), where the percentages are of those energies' mean size. The film is taken to be this form of the crystal, though it may grow in another, or be amorphous.", "method": "Plane-wave PAW DFT. rev-vdW-DF2 made the structures and vibrations, from starts that learned potentials proposed, and r²SCAN+rVV10, optB88-vdW and RPBE are single points on those structures. optB88-vdW is close kin to rev-vdW-DF2, so their agreement shows little, and RPBE has no dispersion, so it binds large fragments too weakly. A star marks what is adsorbed. Each fragment is alone in its cell on a clean face, where a film that grows is crowded and rough. Energies are electronic, with no zero-point energy unless they say so. The slab is Ti32Si64, with its lowest 40 atoms held, in a cell of 1.82 nm² by 25 Å, with a dipole correction. Its k-mesh is 2×2 shifted for structures and 2×2 shifted for energies, which are extrapolated from a Gaussian smearing of 0.2 eV. Each energy had a search for lower electronic states. rev-vdW-DF2's also tested for a magnet, and the other methods have spin only where it found one. Free molecules and solids were relaxed in rev-vdW-DF2 too, in cells and meshes of their own, and each method has one cutoff for them and the slab. Atoms count as bonded within 1.22 times the sum of their covalent radii plus 0.1 Å, and hollows of different stacking aren't told apart. Wavenumbers are with the slab held still, so by the reduced mass the stretch of a bond to one of its atoms is too low, by up to about half where that atom is much the lighter.", "search": "The learned potential PET-MAD relaxed 112 starts, which were made by docking it at random sites. It then tried 96 changes to the lowest. Another learned potential relaxed 144 more starts. DFT relaxed 4 of the proposed structures.", "known_errors": ["Against 9 binding energies of H, O and small molecules on Ru, Rh and Ir, derived from measurements, the mean absolute error was 0.33 eV (29% of the mean size) in rev-vdW-DF2, 0.49 (43%) in r²SCAN+rVV10, 0.33 (29%) in optB88-vdW and 0.29 (25%) in RPBE. In rev-vdW-DF2, all of them were too strong. RPBE's error is mostly that of NH₃ and two alkanes, which it binds too weakly or not at all. In rev-vdW-DF2, 7 differences between them of over 0.2 eV (0.61 on average) were 25% off, and 100% had the right sign. So rev-vdW-DF2 missed our pass mark (0.2 eV and 25%, with differences under 50% off and 85% right in sign). Trends between faces are barely tested. No measured case had a halogen, a precursor or a large ligand, or was on Mo or a compound.", "In all 26 whole reactions that were checked against tabulated enthalpies (of metal halides, carbonyls and RuO₄), all four methods put the way from the gaseous precursor to the film too far uphill, by a mean 1.6 to 1.9 eV a molecule (47% to 57% of the mean size). Their spread doesn't show this error, and how it's shared among the steps is unknown.", "A random 75 early fragments were searched again, about three times as hard and from another seed. In rev-vdW-DF2 that found a state over 0.1 eV lower (3% of a mean formation energy) in 6 of them, by at most 0.8 eV. The larger ones among them had had about 50 to 65 starts on PET-MAD, where later ones have 112."], "formation_energy_eV": {"reaction": "Ti(solid) + 9 CH4(g) + 3 H2O(g) → Ti(CH3CH(CH3)O)3* + 10.5 H2(g)", "rev-vdW-DF2": 1.27, "r²SCAN+rVV10": 1.82, "optB88-vdW": 0.81, "RPBE": 4.63, "range": "3.82 eV, 179% of their mean size (1.01 eV without RPBE)", "signs": "agree"}, "in_rev-vdW-DF2": {"bonded": "Ti to 3 Si and 1 Ti; O to 1 Si", "bonds_to_the_slab_Å": {"Ti1–Ti(s)": [2.79], "Ti1–Si(s)": [2.89, 2.94, 3.13], "O34–Si(s)": [1.8]}, "own_bonds_Å": {"C2–C6": 1.52, "C6–C8": 1.52, "Ti1–O12": 1.78, "C6–O12": 1.42, "C13–C17": 1.52, "C17–C19": 1.52, "Ti1–O23": 1.78, "C17–O23": 1.43, "C24–C28": 1.52, "C28–C30": 1.52, "Ti1–O34": 2.0, "C28–O34": 1.47}, "bader_charge_e": -0.05, "bader_charges_e": {"Ti1": 1.78, "C2": 0.02, "C6": 0.5, "C8": 0.03, "O12": -1.1, "C13": 0.03, "C17": 0.5, "C19": 0.03, "O23": -1.09, "C24": 0.03, "C28": 0.43, "C30": 0.02, "O34": -1.32}, "work_function_eV": {"clean": 4.68, "with_it": 3.85}, "d_band_centre_of_the_bonded_atoms_when_clean_eV": 1.13, "largest_move_of_a_slab_atom_Å": 0.26, "poses_and_their_eV_above_it_on_the_structures_mesh": [["Ti to 3 Si and 1 Ti; O to 1 Si", 0.0], ["Ti to 3 Si and 1 Ti; O to 1 Si", 0.03], ["Ti to 4 Si and 1 Ti; O to 1 Si (×2)", 0.57]], "structure_Å": "Ti1 0.00 0.00 1.73; C2 -2.07 -2.60 3.46; H3 -2.05 -1.87 4.29; H4 -2.51 -3.53 3.84; H5 -2.72 -2.21 2.66; C6 -0.67 -2.85 2.93; H7 -0.72 -3.56 2.08; C8 0.29 -3.40 3.98; H9 1.29 -3.56 3.54; H10 0.38 -2.71 4.83; H11 -0.08 -4.37 4.35; O12 -0.13 -1.64 2.41; C13 -3.18 1.68 3.52; H14 -2.88 1.41 4.54; H15 -3.60 0.79 3.03; H16 -3.97 2.44 3.57; C17 -1.99 2.21 2.73; H18 -2.33 2.45 1.70; C19 -1.34 3.43 3.35; H20 -0.50 3.77 2.74; H21 -2.07 4.26 3.41; H22 -0.98 3.21 4.36; O23 -1.01 1.18 2.61; C24 2.30 1.58 4.07; H25 1.44 1.04 4.51; H26 1.95 2.57 3.74; H27 3.06 1.72 4.85; C28 2.89 0.80 2.91; H29 3.72 1.37 2.45; C30 3.36 -0.60 3.27; H31 4.16 -0.54 4.02; H32 2.53 -1.19 3.69; H33 3.75 -1.12 2.38; O34 1.87 0.70 1.85; Ti(s) -0.11 0.31 -1.04; Si(s) 0.62 -2.00 -0.59; Si(s) 2.08 1.24 0.15; Si(s) -2.37 -0.21 0.01"}, "run_times": ["a search for a fragment's poses with the learned potential PET-MAD (130 atoms): 1,306 s on 16 vCPUs (AMD EPYC).", "relaxations with a learned potential, and not DFT (130 atoms): 39 s on one shared H100.", "rev-vdW-DF2 relaxation of a slab, 5 runs (96 to 130 atoms): 48 to 480 s each on 16 vCPUs (AMD EPYC).", "rev-vdW-DF2 single point on a slab, with a search for lower electronic states, 3 runs (96 to 130 atoms): 31 to 236 s each on 16 vCPUs (AMD EPYC).", "r²SCAN+rVV10 single point on a slab, with a search for lower electronic states, 2 runs (96 to 130 atoms): 117 to 122 s each on 16 vCPUs (AMD EPYC).", "optB88-vdW single point on a slab, with a search for lower electronic states, 2 runs (96 to 130 atoms): 30 to 51 s each on 16 vCPUs (AMD EPYC).", "RPBE single point on a slab, with a search for lower electronic states, 2 runs (96 to 130 atoms): 22 to 29 s each on 16 vCPUs (AMD EPYC).", "rev-vdW-DF2 force constants of an adsorbate by finite differences in the DFT code, 6 runs (130 atoms): 604 to 1,895 s each on 16 vCPUs (AMD EPYC, Intel Xeon)."]}